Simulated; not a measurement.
{"formula": "NbIrGe", "space_group": "Pnma", "property": "plasma frequency and Fermi velocity", "method": {"name": "r²SCAN", "program": "The DFT code and BoltzTraP2 26.3.1", "known_error": "In our tests on 28 metals, its plasma frequencies missed the measured ones by 13% in the median and were mostly too high, most of all in the magnets Fe and FeSn, at 1.7 and 2.6 times the measured."}, "notes": ["BoltzTraP2 interpolated the bands from 1274 irreducible k-points. The sums over the Fermi surface are at 300 K, without spin–orbit coupling. The plasma frequency is Drude's, unscreened. All electrons are taken to have one mean free path λ, which isn't calculated. Correlations that make electrons heavier are left out.", "The remaining notes are on the crystal's structure and ground state.", "A real form can lie above another if it is made at high pressure or temperature. DFT can also misrank two forms, as r²SCAN puts rutile above anatase, and hcp Co above bcc."], "structure": {"cell": {"a": 6.491, "b": 3.887, "c": 7.41}, "sites": [["Nb", "4c", 0.0255, 0.25, 0.1776], ["Ir", "4c", 0.1434, 0.25, 0.5623], ["Ge", "4c", 0.2608, 0.25, 0.8767]], "relaxed_in": "r²SCAN", "starting_structure": "a measured one from the Crystallography Open Database"}, "values": {"plasma_frequency_eV": 1.81, "rms_fermi_velocity_1e5_m_per_s": 3.22, "resistivity_times_mean_free_path_1e-16_ohm_m2": 49.6, "lowest_plasma_frequency_eV": 1.52, "highest_plasma_frequency_eV": 1.99, "resistivity_times_mean_free_path_along_best_axis_1e-16_ohm_m2": 41.9, "resistivity_times_mean_free_path_along_worst_axis_1e-16_ohm_m2": 65.3}, "ground_state": {"method": "r²SCAN", "program": "dft", "energy_above_hull_meV_per_atom": 138, "magnetic_order": "none"}, "notes_on_the_results": {"notes": ["The plasma frequency is 1.99 eV along b, 1.89 along a and 1.52 along c, with a root mean square of 1.81.", "The resistivity times λ is 41.9 × 10⁻¹⁶ Ω m² along b, 46.9 along a and 65.3 along c, with a harmonic mean of 49.6.", "The remaining notes are on the crystal's structure and ground state.", "The crystal lies 138 meV per atom above another structure of this formula, one from Alexandria in space group F-43m."]}, "run_times": {"this_property": ["r²SCAN single point with band energies, 7 runs (12 atoms, 240 k-points): from 9 s (bands at 84 k-points) to 38 s (bands at 1,274 k-points) on 16 vCPUs (AMD EPYC), summing to 2.0 min.", "BoltzTraP2, band interpolation and Boltzmann transport, 4 runs (12 atoms, 7 bands): from 3 s (84 irreducible k-points) to 9 s (1,274 irreducible k-points) on 4 vCPUs (Intel Xeon), summing to 19 s.", "Together these used 34 vCPU-minutes."]}}